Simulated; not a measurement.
{"formula": "Ba10MnRu4O20", "space_group": "I4/mmm", "property": "lattice thermal conductivity", "of": {"temperature_K": 300}, "method": {"name": "the phonons' Boltzmann equation with three-phonon, four-phonon and isotope scattering but none by electrons or spins, and wave-like tunnelling between branches, on forces from r²SCAN+U", "program": "The DFT code, phono3py 4.13 and FourPhonon 1.3, with our own scripts for the force constants", "known_error": "Our test against measurement left out runs that failed such a check."}, "notes": ["The crystal is taken as perfectly ordered, and any mixing of its elements on one kind of site, as in a solid solution, would usually lower the conductivity, and greatly if their masses differ widely.", "The forces are those of the ferromagnetic state that was calculated, at 0 K. Heat that the spins carry is left out, and so is their scattering of phonons. That scattering would lower the lattice's part, above all where the spins are disordered. In r²SCAN+U the crystal has no gap, or one of under 0.1 eV. Heat that electrons carry, which is most of a good metal's, is left out, and so is their scattering of phonons. In our test, InAs, InSb and black phosphorus, whose calculated gaps are under 0.1 eV, came within 13% of their measured conductivities. Cu, TiC and θ-TaN came within 15% of the lattice's part in published calculations that have that scattering, but W was 4 times as high. Al was about 2 to 3.5 times as high as published even without it. TiN, HfN, TaC and NbC, which were checked for their high values, were 4 to 9 times as high as published lattice parts.", "This cell is nearly made up of copies of a smaller one, whose branches it folds together, so tunnelling's share isn't settled. In our test, on structures that a learned potential relaxed and with its forces, practically pure MgO, Si and AlN in cells of 16 to 64 atoms got 11 to 25% less conductivity than in their own cells, and up to 22% of it counted as tunnelling, against under 1%.", "An element's sites are numbered in the order in which the structure lists them.", "The supercells' electrons are smeared by 0.2 eV, which weakens any anomaly that comes from the Fermi surface.", "Wavevectors q are in the reciprocal axes of the conventional cell.", "The remaining notes are on the crystal's structure and ground state.", "r²SCAN+U can choose the wrong magnetic order, or give one to a crystal that really has none."], "caution": "Some of these results are doubtful; see the notes after them.", "values": {"conductivity_W_per_m_K": null}, "structure": {"cell": {"a": 4.009, "c": 66.518}, "sites": [["Ba", "4e", 0, 0, 0.0692], ["Ba", "4e", 0, 0, 0.1283], ["Ba", "4e", 0, 0, 0.2711], ["Ba", "4e", 0, 0, 0.3293], ["Ba", "4e", 0, 0, 0.4727], ["Mn", "2a", 0, 0, 0], ["Ru", "4e", 0, 0, 0.1998], ["Ru", "4e", 0, 0, 0.4006], ["O", "4c", 0, 0.5, 0], ["O", "4e", 0, 0, 0.0298], ["O", "4e", 0, 0, 0.169], ["O", "4e", 0, 0, 0.2305], ["O", "4e", 0, 0, 0.3701], ["O", "4e", 0, 0, 0.4304], ["O", "8g", 0, 0.5, 0.0995], ["O", "8g", 0, 0.5, 0.1998]], "relaxed_in": "r²SCAN+U (U = 1.7 eV on Mn)", "starting_structure": "a guess, made by putting other elements into another crystal's structure, and relaxing or resizing it with learned potentials"}, "ground_state": {"method": "r²SCAN+U", "program": "dft", "energy_above_hull_meV_per_atom": 14, "magnetic_order": "ferromagnetic", "kind_of_order_is_decided_in_this_method": false}, "notes_on_the_results": {"notes": ["The conductivity isn't settled, since the fitted force constants miss the cubic forces by 25.1%, where the limit is 25%. That is a failure of the fit, which in a magnet or a metal can come of the electrons changing their state as the atoms move.", "The mesh of phonons is too coarse for it. The solution itself came to 4.83 W/(m K), as a mean over directions. That and the figures below may be far off, and count as no values. The force constants were fitted to the forces in 42 randomly displaced supercells, without the long-range forces of Born charges, which need a gap.", "By direction, the solution came to 4.59 W/(m K) in the plane of a and b, and 5.31 along c. These values by direction aren't settled, since the mesh of phonons is too coarse for them.", "The heat capacity is 2.34 MJ/(m³ K). In displacements as large as classical thermal motion's, the cubic forces are 18% of the harmonic ones. The strongest bonds set that figure, which says little of a loosely held atom. Over all the modes, most of which carry little heat, the phonons' widths are on average 2.8% of their frequencies. Four-phonon collisions make 4% of the scattering of those that carry the heat.", "Half of the heat is carried by phonons below 52 cm⁻¹, and nine tenths below 213, in a spectrum that reaches 592. Half is carried by free paths of over 29 nm, in modes that hold 0.82% of the heat capacity. Half is carried by phonons that are faster than 2.4 km/s, and half by those that live longer than 11 ps. These medians follow whichever modes still carry the heat, so more scattering can raise them.", "By frequency, in steps of 50 cm⁻¹ from zero, the shares of the heat are 49, 29, 5, 6, 3, 1 and 2%, with 4% above 350. By branch, counted from the lowest at each wavevector, the first 6 carry 19, 12, 9, 7, 4 and 4%, and the other 99 together 45%.", "These are the 8 modes with the largest shares of the heat on this mesh of 150 wavevectors, each with its number of equivalent wavevectors, its frequency, speed and lifetime, and their joint share: branch 1 at q = (1/5, 0, 1/3), ×8, 45 cm⁻¹, 2.9 km/s, 18 ps, 4.6%; branch 1 at q = (0, 0, 1/3), ×2, 4 cm⁻¹, 2.5 km/s, 2,500 ps, 4.0%; branch 2 at q = (0, 0, 1/3), ×2, 4 cm⁻¹, 2.5 km/s, 2,500 ps, 4.0%; branch 1 at q = (1/5, 0, 2/3), ×8, 46 cm⁻¹, 2.8 km/s, 14 ps, 2.9%; branch 1 at q = (1/5, 0, 0), ×4, 45 cm⁻¹, 3.0 km/s, 19 ps, 2.8%; branch 4 at q = (0, 0, 2/3), ×2, 16 cm⁻¹, 2.4 km/s, 180 ps, 2.6%; branch 3 at q = (0, 0, 2/3), ×2, 16 cm⁻¹, 2.4 km/s, 180 ps, 2.6%; branch 3 at q = (0, 0, 1/3), ×2, 9 cm⁻¹, 5.3 km/s, 320 ps, 2.3%. The modes nearest Γ also stand for the longer waves that the mesh misses, so their shares, and those of the lowest frequencies, depend on the mesh.", "It would be 4% higher without four-phonon scattering, 1% higher with one isotope of each element, and 2% lower by relaxation times, which treat every collision as resisting the flow. Tunnelling between modes gives 9% of it, or 0.44 W/(m K), which is left out of the shares of the heat above. Our own correction for the longest sound waves, which phono3py's mesh samples poorly, has taken 50% off the conductivity. In grains of 100 nm, whose walls scatter every phonon, it is 3.43 W/(m K), or 71% as much. That includes 0.44 W/(m K) of tunnelling, which was calculated again with the walls' scattering added to the modes' widths. Of the heat in those grains, tunnelling aside, half is carried below 75 cm⁻¹ and nine tenths below 250, and the lowest three branches carry 30%. Tunnelling isn't calculated again for the mean values without four-phonon scattering and with one isotope of each element, but is held at 0.44 W/(m K).", "By the fitted force constants, the lowest optical mode at Γ is 24 cm⁻¹, moving the atoms mostly perpendicular to c, with 61% of its kinetic energy on Ba (25% on Ba2 and 18% on Ba1), 24% on Ru (17% on Ru2) and 15% on O; and the lowest mode of the waves that double the cell, at the zone-boundary point q = (0, 0, 1), is 12 cm⁻¹, moving the atoms mostly perpendicular to c, with 62% of its kinetic energy on Ba (24% on Ba3 and 21% on Ba4), 23% on Ru (16% on Ru1) and 15% on O. Under 40 cm⁻¹ the fit can be off by tens of cm⁻¹, and can hide a weak instability. A mode can be low because its atoms are heavy, so these shares needn't show which atom is held most loosely.", "A separate calculation of its harmonic spectrum, by frozen waves, found no imaginary mode at its own wavevectors.", "The remaining notes are on the crystal's structure and ground state.", "The magnetic order is undecided, since the lowest states are too close to rank with confidence.", "The crystal comes out as a metal with its U, which suits insulators: a U favours moments, and an order of charges or orbitals that would open a gap can be missed.", "The ground state leaves out spin–orbit coupling, which is strong on Ru, and can change or remove the moments, and with them the order and any gap."]}, "run_times": {"this_property": ["Drawing of randomly displaced supercells: 3 s on 4 vCPUs (Intel Xeon).", "r²SCAN+U single point, 46 runs (spin-polarised): from 2.0 min (105 atoms, 15 k-points) to 10 min (175 atoms, 12 k-points) on 16 vCPUs, summing to 3.7 h.", "phono3py and FourPhonon, phonon Boltzmann transport with three-phonon scattering and randomly sampled four-phonon processes, after a fit of force constants to given forces (35 atoms, 150 three-phonon q-points): 19 min on 16 vCPUs (AMD EPYC).", "Together these used 64 vCPU-hours."]}}